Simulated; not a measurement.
{"formula": "Ni2FeSe6", "space_group": "C2/m", "property": "orbital make-up of the electronic states", "method": {"name": "r²SCAN+rVV10, with Löwdin's projections of the states", "program": "our DFT code", "known_error": "In our tests on 61 crystals, our DFT code and VASP agreed within 0.05 eV on a centre and 1 point on a share nine times in ten, but another choice of orbitals often changes a share by 10 to 60% of itself, and typically moves a centre by 0.1 eV, or by 0.3 for an early metal's d and 0.7 for a metal's p."}, "notes": ["Our DFT code projects the states on free atoms' orbitals, made orthogonal by Löwdin's method, and our own script averages over energy, so counts and shares are approximate.", "A shell's centre is the mean energy of the middle 80% of its filled states, over all its element's atoms, and its marks are the means around their 10% and 90% points. Its count includes its share of the bonds, so a formally empty shell has one too.", "Energies are from the Fermi level, and states are counted down to −12 eV, or −17 for Se 4p. A shell may have gaps between its marks, so its centre is a mean and needn't be a level. Weight in a distant band can pull a mark far out, and the centre too.", "Densities of states are of both spins, and are converged to about 5%, except beside narrow peaks and in dips. Those at the Fermi level are averaged over about 0.1 eV, so beside a steep edge they take in its tail.", "The rest of the states lies in shells that aren't named, such as most elements' outer s, or in no orbital, as between the atoms. Most metals' empty p shells aren't projected on, so their neighbours' counts and shares take in part of that weight.", "These states are calculated without spin–orbit coupling, which would split Se 4p.", "The remaining notes are on the crystal's structure and ground state.", "Without a U, r²SCAN+rVV10 can turn an insulating sulfide or selenide with moments into a metal, as r²SCAN did GaV₄S₈ in our tests, though most such metals had no gap in HSE06 either.", "r²SCAN+rVV10 can give a metal moments that are too large, or that the real one lacks, and can choose the wrong order."], "structure": {"cell": {"a": 18.451, "b": 3.508, "c": 5.119, "beta": 91.04}, "sites": [["Ni", "4i", 0.3333, 0.5, 1.003], ["Fe", "2b", 0, 0.5, 0], ["Se", "4i", -0.0547, 0, 0.2499], ["Se", "4i", 0.2783, 0, 0.2384], ["Se", "4i", 0.388, 0, 0.7625]], "relaxed_in": "r²SCAN+rVV10", "starting_structure": "a calculated one from the Alexandria database"}, "values": {"filled_shells": {"Ni 3d": {"electrons_per_atom": 8.6, "centre_eV": -2.81, "lower_mark_eV": -4.5, "upper_mark_eV": -1.6}, "Fe 3d": {"electrons_per_atom": 6.6, "centre_eV": -2.38, "lower_mark_eV": -4.5, "upper_mark_eV": -0.4}, "Se 4p": {"electrons_per_atom": 4.3, "centre_eV": -3.61, "lower_mark_eV": -6.0, "upper_mark_eV": -1.0}}, "states_at_the_fermi_level_per_eV_per_atom": 0.28, "mean_states_per_eV_per_atom_in_ranges_from_the_fermi_level": {"−1.5 to 0 eV": 0.6, "−0.3 to 0 eV": 0.5, "0 to 0.3 eV": 0.32, "0 to 1.5 eV": 0.67}, "shares_at_the_fermi_level_percent": {"Se 4p": 55, "Fe 3d": 28, "Ni 3d": 13, "the rest": 4}, "states_at_the_fermi_level_per_eV_per_atom_of_its_element": {"Ni 3d": 0.16, "Fe 3d": 0.7, "Se 4p": 0.23}}, "ground_state": {"method": "r²SCAN+rVV10", "program": "our DFT code", "energy_above_hull_meV_per_atom": 40, "magnetic_order": "antiferromagnetic"}, "notes_on_the_results": {"notes": ["Within 1.5 eV of the Fermi level the density of states, per eV and atom and averaged over about 0.1 eV, is highest (0.95) at the lower end of that range. Within 1.5 eV of the Fermi level it is lowest (0.26) at +0.10 eV."]}, "run_times": {"this_property": ["Our DFT code, r²SCAN+rVV10 single point with density of states (18 atoms, 160 k-points, 931-point k-mesh for the density of states, spin-polarised): 13 min on 16 vCPUs (Intel Xeon)."]}}